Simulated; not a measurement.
{"material": "amorphous TiO₂", "defect": "C in place of O", "method": "These results are calculated by density functional theory, in the hybrid HSE06 unless a key names another functional. The film is modelled by 6 periodic cells, with no surface, which were chosen from 8 for a low energy and a wide gap. First the learned potential PET-MAD-S 1.6 quenched them from the melt at about 50 K/ps, with springs to keep hot anions from pairing. r²SCAN then aged each by keeping whichever of over 100 local disturbances lowered it, and r²SCAN+rVV10 relaxed it to zero stress. Plain r²SCAN then relaxed its atoms once more. Each site is a random O atom of a cell. The film only relaxes about the defect, and isn't melted or annealed with it, so an impurity that was there during growth may be bonded otherwise. Our plane-wave PAW DFT code relaxed each charge at fixed volume and spin, first in r²SCAN (500 eV) from distorted starts and from the neighbouring charges' structures, and then in HSE06 (450 eV) from the best of those, at Γ. Spin–orbit coupling and zero-point motion are left out. Charged cells have Kumagai and Oba's correction, and vertical levels that of Gake et al., both in our own code, with the film's dielectric constants from perturbation theory in r²SCAN, at Γ in one to three of its cells. A carrier that is trapped away from the defect gets a point charge of its own, even in a neutral cell. Where such a neutral has one pair and no spin, the defect's point charge is shifted by the dipole of the ions' moves. With a distant carrier the correction is rough, and can be off by more than the error stated below.", "known_error": "In our tests, mostly on vacancies, H and main-group guests in oxides and nitrides, a site's thermodynamic level in HSE06 moved by 0.05 eV in VASP at the same structures (root mean square), by 0.2 in a cell four times as large, and by 0.2 with 60% more starts, which moved a mean of six sites by 0.1. Most hardly moved, and a few by 1 eV or more. Those starts moved HSE06's vertical levels by 0.4 eV, and formation energies in both HSE06 and r²SCAN by 0.2, apart from two sites in Si₃N₄. Where we compared them, HSE06's gaps of such cells lay from about 1.5 eV under measured ones (SiO₂ and AlN) to about 1 over (Nb₂O₅), so whether a level near an edge is in a real film's gap isn't settled.", "check_against_measurements": "In HSE06, eleven vertical levels in amorphous oxides were 0.9 eV from measured absorption, photoemission and detrapping energies (root mean square), which misses our bar of 0.6, though an absorption also has the attraction that these leave out. The error in a change was 1.2 eV, against 2.1 for predicting none. HSE06's thermodynamic levels in two silicate glasses failed against redox potentials in melts: under 80% of pairs were in order, and changes were worse than predicting none. A melt compensates each charge and these cells don't, and the errors follow the defect's charge, by about 1 eV for each unit.", "definitions": "A level is the Fermi level at which two relaxed charges are equal in energy, whatever barrier lies between them. A vertical level keeps the atoms of its first charge, and has no attraction between electron and hole. Each method's edges are its own highest filled and lowest empty levels of the same cell with nothing added. They can be tail states, and they and the film's own traps can lie on the miscoordinated atoms that a fast quench leaves. U is the level at which a charge gains an electron less that at which it loses one. It is given only at sites where every carrier is on or beside the defect, so its mean needn't be the difference of the mean levels. A carrier counts as spread if under about half of it lies in a sphere of 15 atoms' volume. So small a cell can't hold a shallow, hydrogen-like state. A state with no unpaired electron is spin-restricted. Some vertical levels' final states were also tried with two unpaired electrons, of parallel or opposed spins, and the lowest that is on or beside the defect counts. Each method has its own state of each charge, which is the lowest that it found before any correction, except that one with a spread carrier has to be 0.7 eV lower to count, and one with a carrier trapped elsewhere 0.5 eV. Charges that weren't tried can be lower, as the film itself can trap further carriers. A bond is any contact within 0.45 Å of the covalent radii's sum that no third atom bridges at over 80°. But two cations, or two anions, that have two N or O neighbours in common count as bonded only if they share a filled orbital near the gap. Formation energies have the Fermi level at the method's own valence edge, and exchange atoms with graphite and O₂ molecules. They leave out what the glass itself gained, where undoing the defect shows a gain. An atom's spin or share is that in its Voronoi cell. Where a state lists contacts between the film's cations, two that have an N or O neighbour in common appear only if they share a filled orbital near the gap. A real bond can be missing from that list.", "charges_tried": ["+2", "+1", "0", "−1", "−2"], "site": "2 of 6", "place_angstrom": [5.7, 4.17, 8.3], "bonds_of_the_O_that_was_there_in_r2scan": "Ti at 1.96, Ti at 1.97, Ti at 1.98 Å", "the_host_cells_atoms_by_number_of_bonds_in_r2scan": {"O": {"2": 16, "3": 46, "4": 10}, "Ti": {"5": 8, "6": 26, "7": 2}}, "structure_before_relaxing_made_from_the_r2scan_host": {"lattice_angstrom": [[10.793, -0.065, -0.27], [-0.067, 10.968, -0.284], [-0.276, -0.288, 10.715]], "positions_angstrom": {"O1": [7.68, 6.9, 1.8], "O2": [7.91, 8.21, 5.47], "O3": [10.62, 1.47, -0.19], "O4": [2.48, 8.18, 9.56], "O5": [7.06, 0.1, 5.81], "O6": [9.34, 9.24, 10.44], "O7": [0.48, 2.34, 2.52], "O8": [8.64, 2.74, 4.87], "O9": [9.69, 10.28, 5.7], "O10": [10.11, 0.92, 4.14], "O11": [2.57, 9.88, 7.36], "O12": [8.84, 8.46, 7.78], "O13": [8.07, 4.98, 10.7], "O14": [4.33, 8.24, 6.93], "O15": [4.32, 9.82, 9.29], "O16": [4.97, 2.05, 4.67], "O17": [9.86, 8.01, 3.84], "O18": [8.25, 10.81, 8.24], "O19": [2.88, 0.3, 4.16], "O20": [3.62, 3.24, 7.32], "O21": [2.43, 6.11, 8.13], "O22": [8.29, 9.58, 2.93], "O23": [10.29, 6.23, 5.7], "O24": [3.7, 8.66, 4.06], "O25": [3.19, 6.56, 1.28], "O26": [7.42, 1.4, 3.32], "O27": [0.3, 3.58, 5.52], "O28": [8.16, 3.48, 1.76], "O29": [2.38, 2.29, 10.95], "O30": [8.43, 4.74, 6.47], "O31": [6.6, 2.62, 6.76], "O32": [1.12, 6.57, 0.01], "O33": [7.05, 7.51, 9.61], "O34": [1.03, 5.68, 3.93], "O35": [1.36, 1.11, 6.26], "O36": [6.39, 9.19, 7.71], "O37": [5.96, 7.65, 3.84], "O38": [5.81, 10.2, 2.46], "O39": [5.01, 2.38, 9.98], "O40": [9.69, 2.17, 7.36], "O41": [9.18, 0.67, 1.75], "O42": [7.97, 2.4, 9.58], "O43": [7.0, 10.34, -0.1], "O44": [4.77, 6.48, 9.31], "O45": [5.75, 0.61, 8.55], "O46": [2.72, 3.16, 4.46], "O47": [0.59, 8.34, 7.14], "O48": [8.39, 5.83, 3.86], "O49": [1.73, 4.38, 1.92], "O50": [5.93, 4.85, 0.42], "O51": [4.22, 0.58, 0.74], "O52": [0.42, 10.17, 2.49], "O53": [2.4, 7.18, 5.72], "O54": [1.58, -0.3, 0.36], "O55": [0.13, 0.1, 8.54], "O56": [4.55, 3.57, 2.22], "O57": [5.46, 7.79, 1.02], "O58": [10.3, 5.99, 1.4], "O59": [1.02, 9.45, 4.84], "O60": [9.71, 6.04, 8.53], "O61": [3.93, 5.65, 4.1], "O62": [3.25, 9.34, 1.69], "O63": [4.84, 5.87, 6.65], "O64": [3.21, 4.57, 9.9], "O65": [4.19, 0.79, 6.79], "O66": [9.92, 4.03, 3.16], "O67": [1.45, 7.81, 3.03], "O68": [10.62, 3.69, 10.07], "O69": [6.11, 4.32, 4.86], "O70": [7.11, 6.44, 7.26], "O71": [6.73, 1.64, 0.95], "Ti72": [6.8, 1.71, 5.08], "Ti73": [9.37, 1.26, 8.88], "Ti74": [3.12, 1.49, 5.43], "Ti75": [2.88, 6.72, -0.52], "Ti76": [1.0, 2.9, 0.78], "Ti77": [0.69, 7.38, 4.84], "Ti78": [9.46, 4.66, 4.98], "Ti79": [4.55, 10.14, 7.52], "Ti80": [5.34, 11.38, 10.14], "Ti81": [0.75, 10.3, 6.89], "Ti82": [3.88, 4.9, 8.06], "Ti83": [4.17, 7.09, 5.09], "Ti84": [10.0, 9.93, 3.7], "Ti85": [7.85, 7.73, 3.62], "Ti86": [5.73, 7.37, 8.01], "Ti87": [4.15, 3.65, 0.41], "Ti88": [9.19, 2.19, 3.0], "Ti89": [4.51, 3.84, 3.96], "Ti90": [1.5, 6.31, 1.97], "Ti91": [8.02, 9.75, 6.44], "Ti92": [6.54, 4.63, 6.6], "Ti93": [3.15, 10.07, -0.01], "Ti94": [9.02, 6.75, 7.08], "Ti95": [10.62, 10.78, 0.53], "Ti96": [1.13, 3.84, 3.64], "Ti97": [7.22, 3.37, 0.14], "Ti98": [9.9, 5.3, 10.18], "Ti99": [4.94, 8.68, 2.54], "Ti100": [7.38, 0.04, 2.01], "Ti101": [5.18, 2.3, 7.91], "Ti102": [2.29, 7.95, 7.55], "Ti103": [6.54, 6.63, 0.21], "Ti104": [10.45, 1.89, 5.76], "Ti105": [2.18, 9.62, 3.31], "Ti106": [7.88, 9.18, 9.34], "Ti107": [8.73, 5.3, 2.02], "C108": [5.7, 4.17, 8.3]}}, "gap_in_hse06_ev": 4.27, "gap_in_r2scan_ev": 3.01, "levels": [{"charges": "+2/+1", "above_valence_edge_in_hse06_ev": 3.94, "below_conduction_edge_in_hse06_ev": 0.33, "above_valence_edge_in_r2scan_ev": 2.72, "notes_on_hse06": ["Here a carrier lies mainly on the film's atoms beyond the defect's first neighbours at charge +2, in a trap that the film has anyway or that the defect made."]}, {"charges": "+1/0", "above_valence_edge_in_hse06_ev": 3.26, "below_conduction_edge_in_hse06_ev": 1.01, "above_valence_edge_in_r2scan_ev": 2.53}, {"charges": "0/−1", "above_valence_edge_in_hse06_ev": 3.88, "below_conduction_edge_in_hse06_ev": 0.39, "above_valence_edge_in_r2scan_ev": 3.0, "notes_on_hse06": ["Here a carrier lies mainly on the film's atoms beyond the defect's first neighbours at charge −1, in a trap that the film has anyway or that the defect made."]}, {"charges": "−1/−2", "above_valence_edge_in_hse06_ev": 3.37, "below_conduction_edge_in_hse06_ev": 0.9, "above_valence_edge_in_r2scan_ev": 2.57, "notes_on_hse06": ["Here a carrier lies mainly on the film's atoms beyond the defect's first neighbours at charge −1, in a trap that the film has anyway or that the defect made."]}, {"charges": "+2/0", "above_valence_edge_in_hse06_ev": 3.6, "below_conduction_edge_in_hse06_ev": 0.67, "above_valence_edge_in_r2scan_ev": 2.62, "notes_on_hse06": ["Here a carrier lies mainly on the film's atoms beyond the defect's first neighbours at charge +2, in a trap that the film has anyway or that the defect made."]}, {"charges": "0/−2", "above_valence_edge_in_hse06_ev": 3.62, "below_conduction_edge_in_hse06_ev": 0.65, "above_valence_edge_in_r2scan_ev": 2.78}], "vertical_levels": [{"from_charge": "+1", "to_charge": "+2", "above_valence_edge_in_hse06_ev": 2.08, "below_conduction_edge_in_hse06_ev": 2.19}, {"from_charge": "+1", "to_charge": "0", "above_valence_edge_in_hse06_ev": 4.13, "below_conduction_edge_in_hse06_ev": 0.14}, {"from_charge": "0", "to_charge": "+1", "above_valence_edge_in_hse06_ev": 2.27, "below_conduction_edge_in_hse06_ev": 2.0}, {"from_charge": "−2", "to_charge": "−1", "above_valence_edge_in_hse06_ev": 1.93, "below_conduction_edge_in_hse06_ev": 2.34}], "states_in_hse06": [{"charge": "+2", "unpaired_electrons": 2, "carriers": "some trapped elsewhere in the film", "lowest_of_the_charges_tried_at_fermi_levels": "below 3.60 eV", "formation_energy_in_r2scan_ev": 1.34, "correction_included_in_hse06_ev": 0.17, "bonds_of_the_added_C": "O at 1.24, O at 1.31, Ti at 2.11 Å", "new_bonds_between_anions": ["O31–C108 at 1.31 Å", "O39–C108 at 1.24 Å"], "atoms_with_most_spin": [{"atom": "Ti85", "spin": 0.84, "from_the_added_atom_angstrom": 5.5, "bonds": "O at 1.97, O at 2.02, O at 2.06, O at 2.15, O at 2.17, O at 2.22, O at 2.38 Å"}, {"atom": "Ti88", "spin": 0.82, "from_the_added_atom_angstrom": 5.4, "bonds": "O at 1.94, O at 2.03, O at 2.05, O at 2.09, O at 2.12, O at 2.23, O at 2.33 Å"}], "other_minima": [{"uncorrected_energy_over_this_in_hse06_ev": 0.51, "unpaired_electrons": 0, "carriers": "on or beside the defect"}, {"uncorrected_energy_over_this_in_hse06_ev": 0.63, "unpaired_electrons": 0, "carriers": "on or beside the defect"}], "unpaired_electrons_tried_in_either_method": [0, 2], "starts": {"HSE06": 5, "r²SCAN": 19}, "largest_force_ev_per_angstrom": 0.024, "relaxed_positions_of_atoms_that_moved_over_0.15_angstrom": {"O1": [7.52, 6.88, 1.76], "O2": [7.44, 8.94, 5.2], "O3": [10.88, 1.53, -0.24], "O4": [2.61, 8.0, 9.68], "O5": [6.89, 0.57, 5.94], "O6": [9.42, 9.43, 10.38], "O8": [8.55, 2.59, 4.76], "O9": [9.68, 10.49, 5.73], "O10": [10.0, 0.82, 3.99], "O11": [2.47, 9.72, 7.5], "O12": [8.84, 8.8, 7.69], "O13": [8.21, 5.11, 10.67], "O16": [4.76, 2.17, 5.17], "O17": [9.75, 8.08, 4.2], "O18": [8.14, 11.02, 8.34], "O19": [2.91, 0.22, 3.89], "O20": [4.12, 3.3, 7.71], "O21": [2.64, 5.98, 7.91], "O22": [8.57, 9.55, 2.73], "O23": [10.43, 6.25, 5.85], "O25": [3.28, 6.53, 1.92], "O26": [7.09, 1.21, 3.15], "O27": [0.22, 3.41, 5.42], "O28": [7.95, 3.6, 1.66], "O29": [2.65, 2.47, 10.94], "O30": [8.62, 4.63, 6.27], "O31": [6.75, 2.77, 6.99], "O32": [1.38, 6.57, 0.33], "O33": [7.13, 7.71, 9.51], "O34": [0.83, 5.63, 4.05], "O35": [1.27, 1.01, 6.18], "O36": [6.32, 9.36, 7.65], "O37": [5.72, 7.14, 3.94], "O38": [6.13, 9.34, 2.49], "O39": [6.73, 4.28, 8.58], "O41": [9.09, 0.66, 1.58], "O42": [8.31, 2.38, 9.78], "O43": [7.01, 10.61, 0.0], "O44": [5.14, 6.42, 9.05], "O45": [5.35, 0.76, 8.54], "O46": [2.59, 2.95, 4.36], "O47": [0.47, 8.3, 7.33], "O48": [8.28, 5.81, 3.98], "O50": [5.99, 5.02, 0.32], "O51": [4.42, 0.41, 0.98], "O53": [2.31, 7.31, 5.82], "O56": [4.54, 3.68, 2.35], "O57": [5.12, 7.56, 0.71], "O60": [9.89, 6.35, 8.76], "O61": [3.73, 5.43, 4.56], "O62": [3.24, 9.12, 1.69], "O63": [5.26, 6.01, 6.55], "O64": [3.41, 4.85, 10.12], "O65": [3.95, 0.43, 6.59], "O67": [1.31, 7.81, 3.13], "O68": [10.81, 3.82, 10.12], "O69": [6.2, 4.01, 4.62], "O70": [7.57, 6.8, 6.91], "O71": [5.82, 2.56, -0.03], "Ti72": [6.85, 1.99, 4.85], "Ti74": [2.89, 1.3, 5.23], "Ti75": [3.26, 6.81, 0.08], "Ti76": [1.22, 2.96, 0.72], "Ti78": [9.72, 4.8, 4.91], "Ti79": [4.4, 10.05, 7.54], "Ti82": [4.06, 5.11, 8.27], "Ti83": [4.12, 7.06, 5.24], "Ti84": [10.14, 9.94, 3.8], "Ti85": [7.71, 7.91, 3.55], "Ti86": [6.06, 7.45, 7.79], "Ti87": [4.48, 3.71, 0.57], "Ti88": [9.06, 2.19, 2.78], "Ti89": [4.37, 3.82, 4.11], "Ti90": [1.44, 6.23, 2.24], "Ti91": [7.83, 10.08, 6.39], "Ti92": [6.98, 5.34, 5.74], "Ti94": [9.5, 7.14, 7.27], "Ti95": [10.67, 10.93, 0.59], "Ti96": [0.97, 3.62, 3.58], "Ti97": [7.47, 3.73, -0.17], "Ti98": [10.15, 5.44, 10.33], "Ti99": [4.84, 8.11, 2.57], "Ti100": [7.48, -0.3, 2.17], "Ti101": [5.05, 1.9, 7.18], "Ti102": [2.24, 7.87, 7.69], "Ti103": [6.63, 6.73, 0.1], "Ti104": [10.25, 1.74, 5.63], "Ti106": [8.0, 9.39, 9.3], "C108": [6.78, 4.02, 7.37]}}, {"charge": "+1", "unpaired_electrons": 1, "carriers": "on or beside the defect", "formation_energy_in_r2scan_ev": 4.06, "correction_included_in_hse06_ev": 0.01, "bonds_of_the_added_C": "O at 1.32, Ti at 2.08, Ti at 2.16, Ti at 2.28 Å", "new_bonds_between_anions": ["O39–C108 at 1.32 Å"], "atoms_with_most_spin": [{"atom": "C108", "spin": 0.45}, {"atom": "Ti82", "spin": 0.19, "from_the_added_atom_angstrom": 2.3, "bonds": "O at 1.89, O at 1.91, O at 1.91, O at 2.09, O at 2.09, O at 2.19, C at 2.28 Å"}, {"atom": "Ti92", "spin": 0.13, "from_the_added_atom_angstrom": 2.1, "bonds": "O at 1.87, O at 1.88, O at 1.99, O at 2.05, O at 2.06, C at 2.08 Å"}], "other_minima": [{"uncorrected_energy_over_this_in_hse06_ev": -0.41, "unpaired_electrons": 1, "carriers": "some trapped elsewhere in the film"}, {"uncorrected_energy_over_this_in_hse06_ev": -0.18, "unpaired_electrons": 1, "carriers": "some trapped elsewhere in the film"}], "unpaired_electrons_tried_in_either_method": [1, 3], "starts": {"HSE06": 4, "r²SCAN": 22}, "largest_force_ev_per_angstrom": 0.016, "relaxed_positions_of_atoms_that_moved_over_0.15_angstrom": {"O2": [7.78, 8.52, 5.29], "O3": [10.75, 1.53, -0.23], "O4": [2.5, 8.13, 9.74], "O5": [7.13, 0.36, 5.81], "O6": [9.4, 9.5, 10.49], "O7": [0.79, 2.14, 2.4], "O8": [8.45, 2.85, 4.74], "O10": [9.87, 0.93, 4.07], "O11": [2.45, 9.82, 7.53], "O12": [8.75, 8.58, 7.75], "O13": [8.21, 5.04, 10.63], "O14": [4.16, 8.2, 7.13], "O16": [4.87, 2.12, 5.06], "O18": [8.14, 10.9, 8.3], "O19": [2.89, 0.22, 3.99], "O20": [3.75, 3.42, 7.18], "O21": [2.58, 6.09, 8.29], "O24": [3.69, 8.55, 4.19], "O25": [3.23, 6.47, 1.45], "O26": [7.12, 1.42, 3.16], "O27": [0.19, 3.46, 5.42], "O28": [8.0, 3.54, 1.61], "O29": [2.7, 2.35, 10.99], "O30": [8.53, 4.85, 6.41], "O31": [6.62, 2.79, 6.77], "O33": [7.0, 7.79, 9.59], "O35": [1.27, 1.01, 6.17], "O36": [6.21, 9.34, 7.52], "O37": [6.06, 7.49, 3.71], "O38": [5.81, 10.06, 2.66], "O39": [5.51, 3.4, 8.96], "O40": [9.61, 2.08, 7.26], "O41": [9.06, 0.83, 1.71], "O42": [8.13, 2.37, 9.62], "O43": [7.01, 10.64, 0.07], "O45": [5.23, 0.85, 8.66], "O46": [2.61, 3.03, 4.44], "O47": [0.48, 8.32, 7.46], "O50": [5.94, 5.08, 0.55], "O51": [4.33, 0.42, 1.0], "O53": [2.18, 7.16, 5.91], "O54": [1.64, -0.25, 0.55], "O56": [4.52, 3.72, 2.48], "O61": [3.74, 5.63, 4.38], "O62": [3.23, 9.21, 1.8], "O63": [4.96, 5.98, 6.73], "O64": [3.38, 4.58, 10.04], "O65": [4.0, 0.55, 6.64], "O66": [9.89, 3.89, 3.01], "O68": [10.84, 3.69, 10.01], "O70": [7.23, 6.63, 7.19], "O71": [5.83, 2.47, 0.37], "Ti72": [6.83, 1.92, 5.05], "Ti74": [2.95, 1.36, 5.27], "Ti75": [3.01, 6.65, -0.36], "Ti76": [1.29, 2.87, 0.7], "Ti77": [0.65, 7.25, 4.74], "Ti79": [4.35, 10.14, 7.61], "Ti81": [0.65, 10.19, 6.99], "Ti82": [4.08, 4.91, 8.29], "Ti83": [3.9, 7.09, 5.37], "Ti87": [4.5, 3.71, 0.69], "Ti88": [8.81, 2.27, 2.82], "Ti89": [4.42, 3.93, 4.22], "Ti91": [7.87, 9.83, 6.42], "Ti92": [6.65, 4.83, 6.56], "Ti93": [3.17, 10.01, 0.15], "Ti94": [9.16, 6.81, 7.14], "Ti95": [10.68, 11.03, 0.65], "Ti96": [1.05, 3.59, 3.52], "Ti97": [7.28, 3.75, -0.33], "Ti98": [10.07, 5.25, 10.17], "Ti99": [4.94, 8.54, 2.69], "Ti100": [7.41, -0.2, 2.24], "Ti101": [4.99, 2.11, 7.29], "Ti102": [2.19, 7.89, 7.82], "Ti103": [6.54, 6.82, 0.2], "Ti104": [10.37, 1.73, 5.66], "Ti106": [8.04, 9.34, 9.35], "C108": [6.28, 4.38, 8.56]}}, {"charge": "0", "unpaired_electrons": 0, "carriers": "on or beside the defect", "lowest_of_the_charges_tried_at_fermi_levels": "above 3.60 eV and below 3.62 eV", "formation_energy_in_r2scan_ev": 6.59, "bonds_of_the_added_C": "O at 1.39, Ti at 2.03, Ti at 2.06, Ti at 2.12 Å", "new_bonds_between_anions": ["O39–C108 at 1.39 Å"], "unpaired_electrons_tried_in_either_method": [0, 2], "starts": {"HSE06": 2, "r²SCAN": 24}, "largest_force_ev_per_angstrom": 0.02, "relaxed_positions_of_atoms_that_moved_over_0.15_angstrom": {"O1": [7.8, 6.96, 1.71], "O2": [7.8, 8.5, 5.3], "O3": [10.75, 1.55, -0.24], "O4": [2.45, 8.17, 9.75], "O5": [7.14, 0.34, 5.78], "O6": [9.4, 9.51, 10.48], "O7": [0.8, 2.14, 2.38], "O8": [8.45, 2.86, 4.71], "O10": [9.87, 0.92, 4.05], "O11": [2.43, 9.83, 7.54], "O12": [8.76, 8.61, 7.76], "O13": [8.2, 5.07, 10.61], "O14": [4.13, 8.2, 7.14], "O16": [4.87, 2.09, 5.04], "O18": [8.11, 10.91, 8.31], "O19": [2.89, 0.21, 4.0], "O20": [3.79, 3.45, 7.13], "O21": [2.57, 6.12, 8.33], "O24": [3.69, 8.53, 4.19], "O25": [3.24, 6.49, 1.44], "O26": [7.12, 1.42, 3.14], "O27": [0.19, 3.45, 5.4], "O28": [7.99, 3.55, 1.59], "O29": [2.7, 2.35, 10.97], "O30": [8.56, 4.82, 6.42], "O32": [1.25, 6.52, 0.07], "O33": [7.02, 7.78, 9.59], "O35": [1.27, 1.01, 6.17], "O36": [6.2, 9.33, 7.5], "O37": [6.07, 7.5, 3.71], "O38": [5.8, 10.07, 2.66], "O39": [5.51, 3.34, 8.89], "O40": [9.61, 2.06, 7.24], "O41": [9.06, 0.83, 1.7], "O42": [8.15, 2.41, 9.6], "O43": [7.01, 10.64, 0.07], "O44": [4.82, 6.66, 9.38], "O45": [5.22, 0.83, 8.66], "O46": [2.6, 3.02, 4.43], "O47": [0.46, 8.3, 7.44], "O50": [5.94, 5.08, 0.56], "O51": [4.34, 0.44, 1.0], "O53": [2.18, 7.15, 5.91], "O54": [1.65, -0.21, 0.56], "O56": [4.53, 3.7, 2.48], "O60": [9.82, 6.14, 8.56], "O61": [3.76, 5.62, 4.39], "O62": [3.24, 9.22, 1.8], "O63": [5.0, 6.01, 6.74], "O64": [3.41, 4.59, 10.07], "O65": [3.98, 0.56, 6.65], "O66": [9.89, 3.89, 2.99], "O68": [10.84, 3.7, 9.99], "O70": [7.27, 6.63, 7.22], "O71": [5.85, 2.48, 0.33], "Ti72": [6.83, 1.93, 5.05], "Ti74": [2.95, 1.36, 5.28], "Ti75": [3.04, 6.68, -0.4], "Ti76": [1.29, 2.88, 0.68], "Ti77": [0.66, 7.24, 4.73], "Ti79": [4.32, 10.14, 7.62], "Ti81": [0.64, 10.17, 7.0], "Ti82": [4.21, 4.88, 8.36], "Ti83": [3.91, 7.07, 5.38], "Ti85": [7.9, 7.62, 3.52], "Ti87": [4.51, 3.71, 0.7], "Ti88": [8.8, 2.29, 2.79], "Ti89": [4.44, 3.91, 4.23], "Ti91": [7.86, 9.83, 6.4], "Ti92": [6.69, 4.83, 6.6], "Ti93": [3.17, 10.03, 0.15], "Ti94": [9.18, 6.84, 7.14], "Ti95": [10.68, 11.05, 0.65], "Ti96": [1.06, 3.6, 3.51], "Ti97": [7.24, 3.81, -0.43], "Ti98": [10.09, 5.26, 10.16], "Ti99": [4.94, 8.54, 2.69], "Ti100": [7.4, -0.2, 2.24], "Ti101": [5.0, 2.13, 7.29], "Ti102": [2.18, 7.87, 7.83], "Ti103": [6.54, 6.81, 0.17], "Ti104": [10.37, 1.72, 5.64], "Ti106": [8.04, 9.35, 9.35], "C108": [6.23, 4.48, 8.54]}}, {"charge": "−1", "unpaired_electrons": 1, "carriers": "some trapped elsewhere in the film", "formation_energy_in_r2scan_ev": 9.59, "correction_included_in_hse06_ev": 0.04, "bonds_of_the_added_C": "O at 1.39, Ti at 2.02, Ti at 2.07, Ti at 2.11 Å", "new_bonds_between_anions": ["O39–C108 at 1.39 Å"], "atoms_with_most_spin": [{"atom": "Ti72", "spin": 0.66, "from_the_added_atom_angstrom": 4.4, "bonds": "O at 1.89, O at 1.93, O at 1.99, O at 2.03, O at 2.03, O at 2.43 Å"}, {"atom": "Ti101", "spin": 0.14, "from_the_added_atom_angstrom": 2.9, "bonds": "O at 1.82, O at 1.83, O at 1.92, O at 2.01, O at 2.10, O at 2.21 Å"}], "other_minima": [{"uncorrected_energy_over_this_in_hse06_ev": 0.6, "unpaired_electrons": 1, "carriers": "on or beside the defect"}], "unpaired_electrons_tried_in_either_method": [1], "starts": {"HSE06": 3, "r²SCAN": 20}, "largest_force_ev_per_angstrom": 0.044, "relaxed_positions_of_atoms_that_moved_over_0.15_angstrom": {"O2": [7.89, 8.36, 5.37], "O3": [10.74, 1.55, -0.25], "O4": [2.45, 8.18, 9.74], "O5": [7.18, 0.21, 5.77], "O6": [9.4, 9.52, 10.48], "O7": [0.79, 2.15, 2.37], "O8": [8.56, 2.84, 4.75], "O10": [9.9, 0.91, 4.05], "O11": [2.45, 9.85, 7.54], "O13": [8.2, 5.07, 10.59], "O14": [4.16, 8.21, 7.12], "O16": [4.8, 2.13, 5.05], "O19": [2.87, 0.23, 3.99], "O20": [3.79, 3.46, 7.12], "O21": [2.56, 6.12, 8.31], "O24": [3.69, 8.56, 4.18], "O26": [7.15, 1.43, 3.13], "O27": [0.23, 3.5, 5.4], "O28": [8.01, 3.55, 1.59], "O29": [2.69, 2.35, 10.96], "O30": [8.55, 4.85, 6.4], "O31": [6.66, 2.79, 6.8], "O33": [7.01, 7.78, 9.63], "O35": [1.25, 1.04, 6.17], "O36": [6.23, 9.3, 7.54], "O37": [6.07, 7.55, 3.74], "O38": [5.79, 10.11, 2.66], "O39": [5.49, 3.34, 8.9], "O40": [9.64, 2.08, 7.25], "O41": [9.08, 0.83, 1.7], "O42": [8.13, 2.39, 9.6], "O43": [7.02, 10.66, 0.07], "O44": [4.8, 6.67, 9.39], "O45": [5.24, 0.82, 8.64], "O46": [2.59, 3.05, 4.42], "O47": [0.48, 8.33, 7.42], "O50": [5.93, 5.08, 0.57], "O51": [4.33, 0.45, 0.98], "O53": [2.2, 7.15, 5.89], "O54": [1.65, -0.2, 0.54], "O56": [4.51, 3.7, 2.47], "O61": [3.79, 5.64, 4.38], "O63": [5.0, 6.01, 6.73], "O64": [3.4, 4.59, 10.05], "O65": [4.0, 0.52, 6.62], "O66": [9.91, 3.91, 2.98], "O68": [10.83, 3.7, 9.98], "O70": [7.26, 6.6, 7.29], "O71": [5.84, 2.48, 0.33], "Ti72": [6.77, 1.93, 5.07], "Ti74": [2.94, 1.37, 5.28], "Ti75": [3.04, 6.69, -0.43], "Ti76": [1.28, 2.88, 0.67], "Ti77": [0.67, 7.24, 4.72], "Ti79": [4.35, 10.15, 7.6], "Ti81": [0.65, 10.21, 6.98], "Ti82": [4.19, 4.87, 8.34], "Ti83": [3.93, 7.09, 5.37], "Ti87": [4.5, 3.71, 0.68], "Ti88": [8.82, 2.3, 2.8], "Ti89": [4.44, 3.92, 4.22], "Ti91": [7.87, 9.84, 6.4], "Ti92": [6.68, 4.81, 6.62], "Ti93": [3.17, 10.04, 0.14], "Ti95": [10.67, 11.04, 0.64], "Ti96": [1.07, 3.63, 3.5], "Ti97": [7.23, 3.81, -0.43], "Ti98": [10.08, 5.27, 10.13], "Ti99": [4.95, 8.58, 2.69], "Ti100": [7.41, -0.18, 2.24], "Ti101": [5.03, 2.12, 7.25], "Ti102": [2.19, 7.89, 7.8], "Ti103": [6.54, 6.81, 0.21], "Ti104": [10.34, 1.78, 5.62], "Ti106": [8.04, 9.32, 9.32], "C108": [6.21, 4.47, 8.55]}}, {"charge": "−2", "unpaired_electrons": 0, "lowest_of_the_charges_tried_at_fermi_levels": "above 3.62 eV", "formation_energy_in_r2scan_ev": 12.15, "correction_included_in_hse06_ev": 0.12, "bonds_of_the_added_C": "Ti at 1.92, Ti at 1.96, Ti at 2.01, Ti at 2.80 Å", "other_minima": [{"uncorrected_energy_over_this_in_hse06_ev": 0.9, "unpaired_electrons": 2, "carriers": "some trapped elsewhere in the film"}], "unpaired_electrons_tried_in_either_method": [0, 2], "starts": {"HSE06": 2, "r²SCAN": 17}, "largest_force_ev_per_angstrom": 0.044, "relaxed_positions_of_atoms_that_moved_over_0.15_angstrom": {"O2": [7.87, 8.35, 5.36], "O11": [2.5, 9.87, 7.54], "O19": [2.81, 0.3, 3.96], "O20": [3.81, 3.17, 7.42], "O39": [5.08, 2.41, 10.14], "O44": [4.72, 6.63, 9.37], "O45": [5.51, 0.64, 8.54], "O65": [4.11, 0.27, 6.42], "O70": [7.16, 6.57, 7.12], "Ti74": [3.19, 1.34, 5.32], "Ti82": [4.03, 4.89, 8.12], "Ti83": [4.02, 7.09, 5.18], "Ti101": [5.41, 2.54, 8.06], "C108": [5.87, 4.35, 8.5]}}]}